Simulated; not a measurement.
{"material": "amorphous SiO₂/largely crystalline HfO₂ with an oxide layer of 75% Ti and 25% Mo", "family": "dipole layers between amorphous silica and largely crystalline hafnia", "design": {"dopant": "Ti", "codopant": "Mo", "share": 25}, "added_cations_1e14_per_cm2": {"Mo": 1.81, "Ti": 5.44}, "method": "Learned potentials made this structure. NEP89 quenched the two films, and PET-MAD relaxed them, and then, with every mass set to 25 u, melted the middle of the stack at 5000 K, held it at 3200 K for 4.5 ps, cooled it to 1400 K in 9 ps and then to 100 K, and relaxed it. r²SCAN at 500 eV (PAW, Γ point, dipole correction) then relaxed it for up to 12 steps, towards 0.12 eV/Å. Atoms tagged 0 stayed where the potentials put them, and those tagged 2 moved as one body. The undoped stacks' and crystalline oxides' values were calculated beforehand in the DFT code, with the same PAW files. A threshold shift is the vacuum step of a blank, which is the same stack with a layer of HfO₂, less this stack's.", "check_against_measurements": "This method missed its check: for six elements, differences between mean shifts were 0.32 V off, where 0.25 was allowed and predicting no change gives 0.44. That supports a large change's direction, and not its size. The other quantities are unchecked. No measured shift was compared for Mo. Measured with Ti alone, in other stacks: about +0.25 V for 1 nm of its oxide (Maeng et al., Applied Physics Letters 96, 082905, 2010).", "limits": "There is no silicon channel, gate metal or fixed charge, and the layer was put at the interface by hand. The potentials have no explicit long-range electrostatics. PET-MAD's energies favour large dipoles more than r²SCAN's do, so it probably exaggerates differences between layers. The slab's free faces can set its gap. The melt's height is fixed by an assumed volume for each oxide, which the added thickness mostly repeats.", "note": "This is one small glass. Its step scatters from glass to glass by 0.6 to 1.2 V, depending on the layer, so only the mean of many is a prediction. A state's shares are as the DFT code divides it among the atoms, and another division would give other shares.", "zero_of_the_shifts": "The blank only adds HfO₂ to HfO₂, which should shift nothing, yet its vacuum step lies 0.26 ± 0.05 V from that of the stack with no layer, for an unknown cause. So the zero of these shifts is unsure by about that much, and those from the blank were mostly more negative than the measured ones. This layer's mean shift is negative from the blank and positive from the stack with no layer, so the calculation doesn't show which way it moves a threshold.", "threshold_shift_of_all_cells_V": {"mean": -0.128, "standard_error": 0.061, "cells": 125, "mean_from_the_stack_with_no_layer": 0.131}, "r2SCAN": {"vacuum_step_hafnia_less_silica_eV": -1.013, "slab_gap_eV": 2.551, "highest_filled_state_shares": {"O": 0.95, "Si": 0.0, "Hf": 0.04, "Ti": 0.01, "Mo": 0.0}, "lowest_empty_state_shares": {"O": 0.36, "Si": 0.03, "Hf": 0.0, "Ti": 0.0, "Mo": 0.61}, "threshold_shift_V": 0.047, "largest_force_left_eV_per_angstrom": 0.099, "dopants": {"Mo": {"effective_coordination_number": 4.08, "oxygen_bond_angstrom": 1.81, "share_of_its_oxygens_on_Si": 0.56, "share_of_its_oxygens_on_Hf": 0.11}, "Ti": {"effective_coordination_number": 4.91, "oxygen_bond_angstrom": 1.903, "share_of_its_oxygens_on_Si": 0.2, "share_of_its_oxygens_on_Hf": 0.68}}, "Si_O_Si_bridges": 41, "oxygens_on_one_Si": 14, "O_O_bonds": 0}, "HSE06_on_that_structure": {"vacuum_step_hafnia_less_silica_eV": -1.106, "slab_gap_eV": 3.641}, "structure_from_the_learned_potentials": {"cell_angstrom": [10.5, 10.5, 29.0], "elements": "O Si Si Si O O O Si O O O O O O O Si O O Si Si O O Si O O Si O O Si O Si O Si O Si O O O Si O O O O O Si Si O O O Si O O O O Si O O Si O O O O O Si O Si O Si Si Si O O O O Hf O O O Hf Hf O Hf O Hf Hf O O Hf O O O O Hf O O O O Hf Hf O O O Hf O O Hf O O O O Hf O Hf Hf O O Hf Hf Hf O O O O O O O O O Hf O O Hf Hf Hf Hf O O O O Hf O O O O O Ti O O O Ti O O Ti Mo Ti O O O O O Mo Ti O O O O O O O Ti", "tags": "00010101100101010011101101110001011110000001000010010101011110101100010112121211111222221212111212222222112122211212121121221211112122121122211111111111111111111111111111", "positions_angstrom": [[7.743, 0.365, 5.4], [9.655, 6.299, 8.019], [7.18, 1.645, 6.275], [9.321, 6.039, 11.067], [1.966, 5.513, 5.602], [3.065, 4.021, 9.626], [10.245, 7.582, 7.234], [2.667, 9.481, 10.116], [1.981, 0.361, 10.676], [6.762, 8.245, 5.206], [7.498, 1.3, 7.853], [4.961, 4.616, 11.606], [8.402, 5.485, 7.368], [5.418, 0.438, 12.255], [0.429, 5.288, 7.94], [4.944, 0.536, 13.806], [3.124, 0.401, 6.626], [3.268, 7.054, 7.364], [1.718, 7.013, 11.797], [3.828, 5.136, 10.547], [8.197, 6.745, 11.936], [9.973, 4.476, 5.648], [7.152, 7.597, 12.843], [6.309, 8.536, 11.844], [5.882, 6.712, 7.193], [7.269, 2.59, 13.81], [6.878, 10.194, 10.009], [6.815, 4.05, 13.338], [1.796, 0.036, 7.496], [5.55, 1.588, 6.076], [4.544, 6.226, 7.951], [1.946, 8.198, 10.74], [3.195, 3.532, 8.043], [9.244, 6.589, 9.543], [7.594, 7.445, 18.349], [6.565, 6.115, 18.512], [8.302, 2.705, 15.025], [1.057, 1.199, 8.391], [6.973, 10.341, 8.402], [4.412, 6.795, 5.066], [4.245, 4.676, 7.569], [9.366, 8.758, 5.214], [4.045, 2.17, 8.152], [6.036, 6.518, 13.313], [7.913, 9.271, 5.795], [8.308, 4.665, 5.971], [7.144, 5.593, 5.167], [2.264, 9.379, 8.542], [8.057, 2.02, 12.479], [2.872, 6.86, 5.787], [5.365, 10.351, 8.044], [4.562, 6.247, 9.571], [7.734, 9.245, 7.443], [4.257, 9.494, 10.427], [6.051, 6.814, 5.581], [9.851, 0.983, 10.696], [7.751, 3.126, 5.945], [5.56, 5.01, 13.07], [7.873, 8.41, 14.021], [2.797, 9.032, 15.45], [9.105, 4.384, 11.127], [1.903, 3.441, 7.031], [0.379, 9.55, 14.921], [0.908, 4.65, 6.508], [2.769, 5.838, 11.517], [5.704, 9.805, 11.107], [0.64, 10.018, 6.525], [0.274, 8.526, 6.034], [4.538, 0.976, 7.194], [0.837, 1.31, 10.008], [1.712, 7.989, 5.396], [5.864, 1.842, 14.415], [9.12, 2.127, 17.737], [2.234, 5.766, 22.113], [2.39, 3.996, 18.55], [10.207, 2.271, 21.906], [1.5, 9.476, 18.55], [2.235, 9.267, 22.115], [5.088, 2.175, 19.896], [4.832, 5.902, 19.816], [3.631, 0.372, 19.896], [9.943, 5.523, 19.816], [0.916, 5.581, 18.348], [3.7, 9.265, 23.513], [6.365, 0.522, 22.411], [7.48, 2.274, 22.114], [4.952, 5.772, 21.929], [6.365, 7.52, 22.411], [5.549, 0.433, 17.122], [4.995, 0.519, 23.886], [0.763, 2.863, 10.514], [7.811, 4.022, 23.93], [10.162, 9.35, 19.618], [1.249, 2.245, 18.418], [3.615, 4.183, 20.054], [7.477, 9.272, 22.116], [4.976, 6.905, 16.055], [3.7, 2.265, 23.513], [8.957, 2.271, 23.494], [10.25, 7.521, 23.86], [7.809, 0.524, 23.928], [10.206, 5.77, 21.906], [3.699, 5.766, 23.511], [4.952, 9.271, 21.93], [2.434, 6.16, 15.403], [8.975, 8.953, 15.593], [2.552, 7.515, 23.929], [6.801, 8.908, 18.406], [2.552, 4.016, 23.929], [4.996, 7.517, 23.886], [1.121, 0.516, 22.394], [8.751, 3.828, 19.96], [2.186, 7.503, 18.59], [1.12, 4.016, 22.391], [6.118, 0.443, 20.252], [2.552, 0.515, 23.934], [5.069, 2.432, 16.736], [8.957, 5.77, 23.493], [10.103, 6.043, 16.636], [6.553, 2.284, 18.385], [10.251, 4.017, 23.862], [0.802, 7.507, 20.151], [10.248, 0.52, 23.861], [4.996, 4.019, 23.887], [6.077, 7.535, 20.399], [4.953, 2.272, 21.93], [8.858, 0.506, 19.769], [9.373, 9.537, 17.783], [5.033, 9.167, 19.777], [3.593, 7.512, 20.103], [2.235, 2.264, 22.115], [7.711, 0.361, 17.93], [1.12, 7.517, 22.391], [8.956, 9.27, 23.494], [10.027, 2.211, 19.709], [7.479, 5.771, 22.114], [2.997, 0.563, 16.757], [0.849, 3.985, 20.25], [7.81, 7.52, 23.928], [6.365, 4.021, 22.412], [10.206, 9.27, 21.906], [0.006, 4.201, 16.033], [0.715, 1.534, 15.538], [6.13, 4.091, 20.119], [8.829, 5.134, 17.985], [1.98, 0.304, 15.18], [6.078, 4.135, 16.909], [1.91, 7.627, 13.257], [8.326, 7.35, 16.841], [4.356, 9.612, 16.399], [10.123, 7.033, 14.886], [3.513, 5.848, 18.039], [2.283, 0.651, 18.733], [9.676, 2.685, 11.647], [7.256, 4.223, 18.456], [0.043, 2.823, 13.061], [4.021, 8.711, 17.977], [3.352, 0.906, 14.028], [8.028, 0.117, 15.984], [0.982, 7.547, 16.896], [3.964, 5.534, 15.891], [1.308, 7.886, 14.945], [8.829, 7.4, 19.459], [3.838, 2.313, 18.37], [0.26, 6.357, 11.664], [0.873, 0.576, 20.245], [3.413, 3.76, 16.55], [4.495, 4.732, 14.285], [5.255, 9.76, 14.735], [9.812, 2.565, 16.05]]}, "structure_after_r2SCAN": {"cell_angstrom": [10.5, 10.5, 29.0], "elements": "O Si Si Si O O O Si O O O O O O O Si O O Si Si O O Si O O Si O O Si O Si O Si O Si O O O Si O O O O O Si Si O O O Si O O O O Si O O Si O O O O O Si O Si O Si Si Si O O O O Hf O O O Hf Hf O Hf O Hf Hf O O Hf O O O O Hf O O O O Hf Hf O O O Hf O O Hf O O O O Hf O Hf Hf O O Hf Hf Hf O O O O O O O O O Hf O O Hf Hf Hf Hf O O O O Hf O O O O O Ti O O O Ti O O Ti Mo Ti O O O O O Mo Ti O O O O O O O Ti", "tags": "00010101100101010011101101110001011110000001000010010101011110101100010112121211111222221212111212222222112122211212121121221211112122121122211111111111111111111111111111", "positions_angstrom": [[7.743, 0.365, 5.4], [9.655, 6.299, 8.019], [7.18, 1.645, 6.275], [9.341, 5.929, 11.008], [1.966, 5.513, 5.602], [3.038, 4.013, 9.613], [10.245, 7.582, 7.234], [2.653, 9.377, 10.109], [1.956, 0.241, 10.693], [6.762, 8.245, 5.206], [7.498, 1.3, 7.853], [5.054, 4.47, 11.471], [8.402, 5.485, 7.368], [5.42, 0.312, 12.184], [0.429, 5.288, 7.94], [4.949, 0.36, 13.727], [3.124, 0.401, 6.626], [3.268, 7.054, 7.364], [1.734, 6.88, 11.711], [3.879, 5.08, 10.518], [8.264, 6.63, 11.929], [9.973, 4.476, 5.648], [7.163, 7.456, 12.785], [6.327, 8.392, 11.775], [5.882, 6.712, 7.193], [7.287, 2.391, 13.696], [6.878, 10.117, 9.992], [6.85, 3.881, 13.298], [1.796, 0.036, 7.496], [5.55, 1.588, 6.076], [4.544, 6.226, 7.951], [1.917, 8.05, 10.625], [3.195, 3.532, 8.043], [9.244, 6.594, 9.533], [7.717, 7.124, 18.255], [6.72, 5.776, 18.398], [8.325, 2.391, 14.903], [1.057, 1.199, 8.391], [6.973, 10.341, 8.402], [4.412, 6.795, 5.066], [4.245, 4.676, 7.569], [9.366, 8.758, 5.214], [4.045, 2.17, 8.152], [6.059, 6.346, 13.211], [7.913, 9.271, 5.795], [8.308, 4.665, 5.971], [7.144, 5.593, 5.167], [2.264, 9.379, 8.542], [8.019, 1.861, 12.323], [2.872, 6.86, 5.787], [5.365, 10.351, 8.044], [4.577, 6.23, 9.564], [7.734, 9.245, 7.443], [4.246, 9.351, 10.41], [6.051, 6.814, 5.581], [9.831, 0.912, 10.622], [7.751, 3.126, 5.945], [5.607, 4.837, 12.955], [7.867, 8.24, 13.985], [2.859, 8.795, 15.32], [9.049, 4.289, 10.968], [1.903, 3.441, 7.031], [0.417, 9.343, 14.878], [0.908, 4.65, 6.508], [2.883, 5.777, 11.55], [5.707, 9.668, 11.059], [0.64, 10.018, 6.525], [0.274, 8.526, 6.034], [4.538, 0.976, 7.194], [0.836, 1.218, 10.017], [1.712, 7.989, 5.396], [5.877, 1.661, 14.342], [9.232, 1.886, 17.646], [2.403, 5.421, 21.972], [2.546, 3.672, 18.438], [10.376, 1.926, 21.766], [1.647, 9.13, 18.475], [2.404, 8.922, 21.975], [5.232, 1.821, 19.75], [4.99, 5.562, 19.683], [3.806, 0.058, 19.744], [10.128, 5.225, 19.68], [1.072, 5.257, 18.175], [3.87, 8.92, 23.372], [6.534, 0.177, 22.271], [7.65, 1.928, 21.973], [5.122, 5.426, 21.788], [6.534, 7.175, 22.271], [5.586, 0.155, 17.041], [5.165, 0.174, 23.745], [0.808, 2.741, 10.594], [7.98, 3.677, 23.789], [10.308, 9.015, 19.498], [1.395, 1.924, 18.289], [3.76, 3.884, 19.934], [7.647, 8.927, 21.976], [5.028, 6.58, 15.86], [3.87, 1.92, 23.373], [9.127, 1.925, 23.353], [10.419, 7.176, 23.72], [7.978, 0.178, 23.788], [10.375, 5.424, 21.766], [3.869, 5.42, 23.37], [5.122, 8.926, 21.789], [2.401, 5.898, 15.258], [9.027, 8.708, 15.539], [2.722, 7.17, 23.789], [6.921, 8.587, 18.288], [2.722, 3.67, 23.788], [5.165, 7.172, 23.746], [1.29, 0.17, 22.254], [8.932, 3.52, 19.872], [2.328, 7.163, 18.442], [1.29, 3.67, 22.251], [6.29, 0.084, 20.089], [2.721, 0.17, 23.794], [5.285, 2.171, 16.606], [9.127, 5.424, 23.353], [10.202, 5.769, 16.496], [6.714, 1.942, 18.302], [10.42, 3.672, 23.721], [0.954, 7.136, 20.015], [10.417, 0.175, 23.721], [5.165, 3.674, 23.747], [6.239, 7.203, 20.254], [5.123, 1.927, 21.79], [9.025, 0.2, 19.681], [9.498, 9.252, 17.69], [5.172, 8.823, 19.632], [3.747, 7.174, 19.951], [2.404, 1.919, 21.975], [7.812, 0.058, 17.914], [1.289, 7.171, 22.251], [9.126, 8.925, 23.353], [10.185, 1.904, 19.587], [7.649, 5.426, 21.974], [3.023, 0.263, 16.688], [1.029, 3.668, 20.1], [7.98, 7.175, 23.788], [6.534, 3.676, 22.272], [10.375, 8.925, 21.766], [0.032, 3.936, 15.854], [0.764, 1.316, 15.419], [6.286, 3.751, 19.991], [9.0, 4.846, 17.894], [2.014, 0.069, 15.107], [6.42, 3.768, 16.773], [1.875, 7.558, 13.14], [8.428, 7.057, 16.746], [4.412, 9.365, 16.286], [10.171, 6.827, 14.789], [3.645, 5.517, 17.875], [2.411, 0.328, 18.621], [9.639, 2.63, 11.585], [7.455, 3.882, 18.361], [-0.115, 2.853, 13.061], [4.152, 8.372, 17.817], [3.368, 0.71, 13.965], [8.081, -0.133, 15.964], [1.055, 7.293, 16.8], [3.951, 5.269, 15.706], [1.348, 7.684, 14.86], [8.976, 7.1, 19.343], [3.988, 2.051, 18.231], [0.326, 6.122, 11.556], [1.036, 0.261, 20.117], [3.654, 3.473, 16.37], [4.47, 4.518, 14.083], [5.292, 9.568, 14.612], [9.84, 2.308, 15.928]]}, "run_times": ["melt and quench of 2 cells with the learned potential PET-MAD, 64 runs (170 atoms): 2,052 to 5,872 s each on 4 vCPUs (AMD EPYC, Intel Xeon).", "r²SCAN relaxation, 127 runs (170 atoms): 117 to 719 s each on 16 vCPUs (AMD EPYC, Intel Xeon).", "HSE06 single point, 4 runs (170 atoms): 478 to 1,026 s each on 16 vCPUs (AMD EPYC, Intel Xeon)."]}